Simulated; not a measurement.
{"formula": "V2FeGe", "space_group": "P2_1/m", "property": "magnetic ground state among collinear orders", "method": {"name": "r²SCAN", "program": "dft", "known_error": "On metals of V to Ni other than oxides and halides in our tests, it told rightly whether a magnet has a net moment or is an antiferromagnet in 82 of 96, made strong magnets' net moments 14% too large on average, and gave moments to 13 of 22 that have no magnetic order. Its competing phases and elements may have used any of our builds. Put on one zero, their energies agreed within 0.13 meV per atom in nine of ten, but about one magnetic run in fifty ended in another state."}, "notes": ["The moments are spins alone, and a site's is that within a sphere whose radius is about 0.4 of its atom's shortest bond.", "A label such as V1 counts that element's sites, in the structure's order.", "Moments that are too large can reverse the polarisation's sign, as they do in iron.", "r²SCAN puts the magnetic metals Cr, Fe and Co too low in energy beside many of their compounds, so one that has been made can seem unstable, most of all where that element is among its competing phases.", "In our tests r²SCAN made most magnetic metals' net moments too large, a few by over half. A weak moment can be several times too large, and even a large one may not be real."], "caution": "Some of these results are doubtful; see the notes after them.", "structure": {"cell": {"a": 5.133, "b": 4.252, "c": 5.261, "beta": 115.26}, "sites": [["V", "2e", 0.1393, 0.25, 0.3705], ["V", "2e", 0.158, 0.25, 0.8677], ["Fe", "2e", 0.665, 0.25, 0.3499], ["Ge", "2e", 0.6487, 0.25, 0.8322]], "relaxed_in": "r²SCAN", "starting_structure": "a calculated one from the Alexandria database"}, "values": {"magnetic_order": "ferrimagnetic", "kind_of_order_is_decided_in_this_method": true, "net_moment_μB_per_formula_unit": 2.22, "magnetisation_T": 0.5, "site_moments_μB": {"V1": -0.82, "V2": 0.96, "Fe": 2.17, "Ge": -0.03}, "spin_polarisation_at_fermi_level_percent": -13, "list_of_orders": [{"order": "the ground state's order (spins opposed in all of the Fe–V1 pairs at 2.39 Å, all at 2.54 Å, all of the V1–V2 pairs at 2.69 Å, all of the Fe–V1 pairs at 2.75 Å and none of the Fe–V2 pairs at 2.75 Å)", "energy_meV_per_magnetic_atom": 0}, {"order": "spins opposed in all of the Fe–V1 pairs at 2.39 Å, all at 2.54 Å, none of the V1–V2 pairs at 2.69 Å, none of the Fe–V1 pairs at 2.75 Å and none of the Fe–V2 pairs at 2.75 Å (0.5 to 0.9 μB on V)", "energy_meV_per_magnetic_atom": 12.2}, {"order": "spins opposed in all of the Fe–V1 pairs at 2.39 Å, all at 2.54 Å, all of the V1–V2 pairs at 2.69 Å, none of the Fe–V1 pairs at 2.75 Å and 1/3 of the Fe–V2 pairs at 2.75 Å", "energy_meV_per_magnetic_atom": 14.5}]}, "ground_state": {"method": "r²SCAN", "program": "dft", "energy_above_hull_meV_per_atom": 69}, "notes_on_the_results": {"notes": ["By their coarse meshes of k-points, the list's energies can be several meV off.", "The polarisation is averaged over about 0.1 eV, and is negative since it favours the minority spin.", "Spins are opposed in all of the Fe–V1 pairs at 2.39 Å and in all at 2.54 Å.", "This is the lowest state found from 50 collinear starts. The list's distances and energies, per V or Fe atom, are from rougher runs with fewer k-points, on the structure relaxed from parallel spins. Some spins of a parallel start turned over by themselves, so there is no relaxed parallel state to compare with. The list leaves out further states, from +20 up."]}}